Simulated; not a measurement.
{"formula": "Na2Ga2GeS6", "space_group": "Fdd2", "property": "an insulator's band gap by Slater's half-occupation idea, a semilocal stand-in for GW", "method": {"name": "the DFT-1/2 method, starting from the crystal as relaxed in r²SCAN", "program": "VASP 6.6.1; Quantum ESPRESSO 7.5 for the free atoms' tabulated potentials", "run_in": "PBEsol-1/2", "in_general": "Ferreira, Marques and Teles's method (2008) adds to PBEsol the change in an atom's potential on losing half an electron, cut off to give the widest gap. It is self-consistent, without spin–orbit coupling. Against Tran and Blaha's measured gaps (2017), ours average 0.3 eV too wide for 32 semiconductors (at worst 1.0), and too narrow for five wide-gap oxides (0.5), seven wide-gap halides (1.0), and copper(I) oxide and halides (0.9). Quantum ESPRESSO's atomic code gives that change in the potential, and VASP the levels. Our own scripts trim the change, add it to the PAW data, choose the shells and radii, and find the band edges.", "caveats": ["Its base functional and its rule for d shells were kept here partly because the alternatives overshot measured gaps further, and this crystal may have been among those compared."]}, "caution": "Some of these results are doubtful; see the notes after them.", "structure": {"cell": {"a": 12.588, "b": 22.667, "c": 7.322}, "sites": [["Na", "16b", 0.0834, 0.2049, 0], ["Ga", "16b", 0.1092, 0.1171, 0.538], ["Ge", "8a", 0, 0, 0.2536], ["S", "16b", 0.0502, 0.4251, 0.5806], ["S", "16b", 0.0643, 0.3612, 0.0689], ["S", "16b", 0.1109, 0.2735, 0.6763]], "relaxed_in": "r²SCAN", "starting_structure": "a measured one from the Crystallography Open Database"}, "values": {"band_gap_in_PBEsol-1/2_in_eV": 3.62, "excess_of_the_least_direct_gap_over_the_band_gap_in_PBEsol-1/2_in_eV": 0.05}, "notes_on_the_results": {"notes": ["Band gap in PBEsol-1/2, by VASP, on the structure that r²SCAN gave: 3.62 eV, indirect, from Γ to a point near k = (0, 0, 0.41). The least direct gap is 3.67 eV, at a point near k = (0, 0, 0.41). Here k is in the reciprocal axes of the conventional cell.", "In plain PBEsol, the valence top's projection on the atoms' orbitals is 92% S p. Half an electron was taken from S 3p.", "The radius was scanned on a coarser k-mesh, where plain PBEsol gives a gap of 2.64 eV. With S 3p's potential cut off at 1.57, 1.83 and 2.14 Å, the gap is 3.51, 3.68 and 3.55 eV, so 1.85 Å was taken, at the peak of a curve through those.", "With the correction, the projection is 94% S p at the valence top, and 42% S p, 38% Ge s and 10% S s at the conduction bottom. Both edges have much S p in them. The correction lowers all of a shell's orbitals alike, so the method is unreliable for such a gap.", "Band gap in r²SCAN itself, by our DFT code in the ground state: 3.25 eV, direct, at Γ."], "on_the_method": {"caveats": ["With the correction, the projection is 94% S p at the valence top, and 42% S p, 38% Ge s and 10% S s at the conduction bottom. Both edges have much S p in them. The correction lowers all of a shell's orbitals alike, so the method is unreliable for such a gap."]}}, "run_times": {"this_calculation": ["VASP, PBEsol-1/2 ground state and band-edge search, with the coarser runs that choose the correction (22 atoms, 21 k-points): 13 min on 16 vCPUs (Intel Xeon)."]}}